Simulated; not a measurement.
{"formula": "Ba2In5As5", "space_group": "Pnma", "property": "Bader charges", "method": {"name": "r²SCAN+rVV10, with Bader's analysis of the density", "program": "our DFT code", "known_error": "In our tests on over 100 crystals, our DFT code's and VASP's mean charges of an element differed by 0.01 e in the median, and by about 0.3 e at most, in perchlorates, where our DFT code's match a calculation with all the electrons."}, "notes": ["Sites are numbered by element in the order of the structure's list, and are given only where an element's atoms differ by 0.05 e or more.", "A Bader charge is not an oxidation state: in a salt it's usually smaller, and in an alloy it also counts how the atoms share the space.", "Our own script averages the atoms' charges, and gives any maximum of the density on a bond between two like atoms of a non-metal or metalloid to those atoms."], "caution": "The crystal's structure or ground state is in some doubt; see the notes after the results.", "structure": {"cell": {"a": 17.58, "b": 4.297, "c": 18.003}, "sites": [["Ba", "4c", 0.0204, 0.25, 0.1212], ["Ba", "4c", 0.0423, 0.25, 0.6308], ["In", "4c", 0.1577, 0.25, 0.3118], ["In", "4c", 0.1729, 0.25, 0.9417], ["In", "4c", 0.2893, 0.25, 0.6269], ["In", "4c", 0.3116, 0.25, 0.279], ["In", "4c", 0.329, 0.25, 0.9719], ["As", "4c", 0.0822, 0.25, 0.4428], ["As", "4c", 0.1036, 0.25, 0.8093], ["As", "4c", 0.3042, 0.25, 0.1258], ["As", "4c", 0.3861, 0.25, 0.5118], ["As", "4c", 0.3935, 0.25, 0.7366]], "relaxed_in": "r²SCAN+rVV10", "starting_structure": "a measured one from the Crystallography Open Database"}, "values": {"mean_charges_e": {"Ba": 1.38, "In": 0.59, "As": -1.14}, "charges_of_unlike_sites_e": {"In1": 0.54, "In2": 0.58, "In3": 0.75, "In4": 0.54, "In5": 0.53, "As1": -1.15, "As2": -1.15, "As3": -1.1, "As4": -1.16, "As5": -1.13}, "mean_basin_volumes_Å3": {"Ba": 28.3, "In": 23.9, "As": 32.7}}, "ground_state": {"method": "r²SCAN+rVV10", "program": "our DFT code", "energy_above_hull_meV_per_atom": 0, "magnetic_order": "none"}, "notes_on_the_results": {"notes": ["The remaining notes are on the crystal's structure and ground state.", "In r²SCAN+rVV10, a gap as narrow as this crystal's is often half the real one, or less."]}, "run_times": {"this_property": ["Our DFT code, r²SCAN+rVV10 single point with Bader charges (48 atoms, 32 k-points): 84 s on 16 vCPUs (AMD EPYC)."]}}